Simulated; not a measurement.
{"formula": "LaCuIn", "space_group": "P-62m", "property": "plasma frequency and Fermi velocity", "method": {"name": "r²SCAN", "program": "The DFT code and BoltzTraP2 26.3.1", "known_error": "In our tests on 28 metals, its plasma frequencies missed the measured ones by 13% in the median and were mostly too high, most of all in the magnets Fe and FeSn, at 1.7 and 2.6 times the measured."}, "notes": ["BoltzTraP2 interpolated the bands from 108 irreducible k-points. The sums over the Fermi surface are at 300 K, without spin–orbit coupling. The plasma frequency is Drude's, unscreened. All electrons are taken to have one mean free path λ, which isn't calculated. Correlations that make electrons heavier are left out."], "structure": {"cell": {"a": 7.579, "c": 4.256}, "sites": [["La", "3f", 0.4183, 0, 0], ["Cu", "1a", 0, 0, 0], ["Cu", "2d", "1/3", "2/3", 0.5], ["In", "3g", 0.7598, 0, 0.5]], "relaxed_in": "r²SCAN", "starting_structure": "a calculated one from the Open Quantum Materials Database"}, "values": {"plasma_frequency_eV": 2.51, "rms_fermi_velocity_1e5_m_per_s": 3.23, "resistivity_times_mean_free_path_1e-16_ohm_m2": 26.5, "lowest_plasma_frequency_eV": 2.11, "highest_plasma_frequency_eV": 3.17, "resistivity_times_mean_free_path_along_best_axis_1e-16_ohm_m2": 16.4, "resistivity_times_mean_free_path_along_worst_axis_1e-16_ohm_m2": 38.1}, "ground_state": {"method": "r²SCAN", "program": "dft", "energy_above_hull_meV_per_atom": 0, "magnetic_order": "none"}, "notes_on_the_results": {"notes": ["The plasma frequency is 2.11 eV in the ab plane and 3.17 along c, with a root mean square of 2.51.", "The resistivity times λ is 38.1 × 10⁻¹⁶ Ω m² in the ab plane and 16.4 along c, with a harmonic mean of 26.5."]}, "run_times": {"this_property": ["r²SCAN single point with band energies (9 atoms, 243 k-points, bands at 42 k-points): 26 s on 4 vCPUs (AMD EPYC).", "r²SCAN single point with band energies, 2 runs (9 atoms, 243 k-points): 20 s (bands at 320 k-points) and 26 s (bands at 108 k-points) on 16 vCPUs (AMD EPYC).", "BoltzTraP2, band interpolation and Boltzmann transport, 2 runs (9 atoms, 8 bands): 3 s (42 irreducible k-points) and 3 s (108 irreducible k-points) on 4 vCPUs (Intel Xeon).", "Together these used 14 vCPU-minutes."]}}